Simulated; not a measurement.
{"formula": "GdAgP4O12", "space_group": "P2_1/c", "property": "refractive index and optical absorption", "method": {"name": "r²SCAN by independent particles, moved to HSE06's gap, without excitons, local fields, phonons or spin–orbit coupling", "program": "dft", "known_error": "We have no test on magnets, and in our tests on 54 other crystals with direct gaps over 1.2 eV, it missed the refractive index measured below the gap by 3% on average."}, "notes": ["In a magnet one shift for all transitions is crude, and those within an ion's own shell, which colour many such crystals, are missing. r²SCAN misplaces the f levels of Gd, so the transitions from or to them are unreliable.", "Coordinates of k are in the reciprocal axes of the conventional cell.", "The remaining notes are on the crystal's structure and ground state.", "The gap in r²SCAN is typically 20 to 30% too narrow, by our tests.", "r²SCAN can choose the wrong magnetic order, or give one to a crystal that really has none."], "caution": "Some of these results are doubtful; see the notes after them.", "values": {"refractive_index_at_long_wavelengths": 1.64, "electronic_permittivity": 2.69, "refractive_index_at_589_nm": 1.65, "refractive_index_at_589_nm_by_polarisation": {"along b": 1.64, "along a": 1.65, "perpendicular to the ab plane": 1.67}, "birefringence_at_long_wavelengths": 0.033, "birefringence_at_589_nm": 0.035, "abbe_number": 78, "onset_of_direct_absorption_at_1_per_μm_eV": 6.52, "onset_above_band_gap_eV": 0.84, "onset_of_direct_absorption_at_10_per_μm_eV": 8.39, "direct_absorption_at_589_nm_per_μm": 0, "efficiency_of_an_ideal_solar_cell_0.5_μm_thick_by_direct_absorption_percent": 0.0}, "structure": {"cell": {"a": 7.245, "b": 13.103, "c": 12.149, "beta": 126.02}, "sites": [["Ag", "4e", 0.0646, 0.2249, 0.0655], ["Gd", "4e", 0.4646, 0.2175, 0.9772], ["P", "4e", 0.0066, 0.6008, 0.2532], ["P", "4e", 0.1119, 0.6146, 0.7373], ["P", "4e", 0.345, 0.6275, 0.1964], ["P", "4e", 0.4377, 0.0902, 0.702], ["O", "4e", 0.0773, 0.5136, 0.7948], ["O", "4e", 0.096, 0.6237, 0.1631], ["O", "4e", 0.1015, 0.1448, 0.896], ["O", "4e", 0.1937, 0.6066, 0.4021], ["O", "4e", 0.2005, 0.1657, 0.3], ["O", "4e", 0.2178, 0.6903, 0.8496], ["O", "4e", 0.2899, 0.5802, 0.707], ["O", "4e", 0.3334, 0.7106, 0.1086], ["O", "4e", 0.3527, 0.1615, 0.5856], ["O", "4e", 0.3579, 0.5216, 0.1363], ["O", "4e", 0.3718, 0.1091, 0.7955], ["O", "4e", 0.4785, 0.1319, 0.1539]], "relaxed_in": "r²SCAN", "starting_structure": "a calculated one from the Materials Project"}, "ground_state": {"method": "r²SCAN", "program": "dft", "energy_above_hull_meV_per_atom": 0, "magnetic_order": "ferromagnetic", "kind_of_order_is_decided_in_this_method": false}, "notes_on_the_results": {"notes": ["Every transition is moved up by 1.76 eV, which makes the least direct gap 5.68 eV, as in HSE06. That is also its band gap.", "The transition across r²SCAN's least direct gap, at a point near k = (0.04, 0, −0.12), is weak: its Kane energy 2|p|²/m is 0.01 eV, as a mean over polarisations. Several states lie at each end, and the Kane energy is summed over those at one end. The first transition at that point whose mean Kane energy is 1 eV or more lies 2.44 eV higher.", "Direct absorption that is under 1 per μm, but can still matter in a thick piece, begins at the least direct gap of 5.68 eV.", "Some polarisation reaches 1 per μm at 5.73 eV, but from 6.69 to 7.03 eV none does, and only at 7.10 eV do they all. The first polarisation lies nearly perpendicular to the bc plane and the last at 9° from a, 53° apart. In between, the strongest absorption falls back to 0.17 per μm, at 6.43 eV.", "Up to 13 eV, the mean ε₂, smoothed by 0.1 eV, has a peak of 3.5 at 12.5 eV.", "A weaker band lies below the main absorption, and the onset at 1 per μm may be either's.", "The onsets share the error of HSE06's gap. In our tests on crystals other than halides to which it gave 4 to 6 eV, HSE06 missed 14 measured band gaps by 0.4 eV on average, nearly always too narrow, and 28 edges of absorption by as much, either way.", "The remaining notes are on the crystal's structure and ground state.", "The magnetic order is undecided, since the lowest states are too close to rank with confidence."]}, "run_times": {"this_property": ["HSE06 single point with band energies (72 atoms, 6 k-points, bands at 7 k-points, spin-polarised): 99 s on 32 vCPUs (AMD EPYC).", "r²SCAN single point with independent-particle optics (72 atoms, 54 k-points, 524 bands, k·p interpolation between the k-points, spin-polarised): 7.5 min on 16 vCPUs (Intel Xeon).", "r²SCAN single point with independent-particle optics (72 atoms, 54 k-points, 1 k-point for the optics, 167 empty bands, spin-polarised): 11 min on 16 vCPUs (Intel Xeon).", "Together these used 5.7 vCPU-hours."]}}